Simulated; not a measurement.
{"formula": "K2PuF7", "space_group": "C2/c", "property": "electric field gradients and quadrupole couplings", "method": {"name": "r²SCAN+U (U = 1 eV on Pu)", "program": "dft", "known_error": "In our tests on 74 crystals, none a known magnet or with a U, 83 quadrupole couplings lay typically 10% from the measured ones, but small ones can be far off, and in four salts with nearly degenerate d orbitals Fe's Mössbauer splittings were mostly 1.6 to 3 times too large."}, "notes": ["The gradients are for atoms at rest. Vzz is the tensor's principal value of largest size. A coupling is the size of eQVzz/h, for the isotope's tabulated quadrupole moment Q (Stone, IAEA, INDC(NDS)-0833, 2021). A site's number counts its element's sites in the structure's order.", "Spin–orbit coupling is left out, which can move the gradients at and beside Pu. In our tests it moved some heavy elements' by next to nothing, and Bi's in Bi₂Se₃ by over half.", "The gradients are those of the magnetic state, whose order, uneven filling of the orbitals or slight distortion can give a site a gradient or an asymmetry that the structure's symmetry forbids. Where it makes a site's atoms differ, the largest is given. An NQR line leaves out the hyperfine field of that order, which would split it.", "The remaining notes are on the crystal's structure and ground state.", "With spin–orbit coupling a gap in r²SCAN+U is usually too narrow, so it needn't be nearer the real one than the gap without.", "r²SCAN+U can choose the wrong magnetic order, or give one to a crystal that really has none."], "caution": "Some of these results are doubtful; see the notes after them.", "structure": {"cell": {"a": 13.671, "b": 6.65, "c": 8.045, "beta": 125.49}, "sites": [["K", "8f", 0.1767, 0.0132, 0.246], ["Pu", "4e", 0, 0.5328, 0.25], ["F", "4e", 0, 0.8556, 0.25], ["F", "8f", 0.0778, 0.3684, 0.0691], ["F", "8f", 0.1131, 0.2816, 0.4328], ["F", "8f", 0.1779, 0.383, 0.8589]], "relaxed_in": "r²SCAN+U (U = 1 eV on Pu)", "starting_structure": "a calculated one from the Alexandria database"}, "values": {"sites": {"K": {"Vzz_1e21_V_per_m2": 1.11, "asymmetry": 0.85, "Vzz_axis": "at 77° to its shortest bond (to F)", "isotope": "39K", "quadrupole_coupling_size_MHz": 1.62, "highest_NQR_line_MHz": 0.903}, "Pu": {"Vzz_1e21_V_per_m2": null}, "F1": {"Vzz_1e21_V_per_m2": 7.27, "asymmetry": 0.06}, "F2": {"Vzz_1e21_V_per_m2": 5.72, "asymmetry": 0.76}, "F3": {"Vzz_1e21_V_per_m2": 6.75, "asymmetry": 0.56}, "F4": {"Vzz_1e21_V_per_m2": 7.08, "asymmetry": 0.15}}}, "ground_state": {"method": "r²SCAN+U", "program": "dft", "energy_above_hull_meV_per_atom": 4, "magnetic_order": "ferromagnetic", "kind_of_order_is_decided_in_this_method": false}, "notes_on_the_results": {"notes": ["In 10²¹ V/m², Vzz comes out as +43.8 (asymmetry 0.63) at Pu. That isn't given as a value, since the f shell may be partly filled, and this calculation can't be relied on for which of its orbitals are filled.", "Where the asymmetry is near 1, Vzz's sign and axis say little.", "The remaining notes are on the crystal's structure and ground state.", "The ground state's moments on plutonium are the spins alone, without the orbital moments that spin–orbit coupling brings. The real moments on plutonium, and their order, may be quite different, or they may vanish.", "The magnetic order is undecided, since the lowest states are too close to rank with confidence.", "The gap depends on the order: in r²SCAN+U and on the same k-points, another state, with opposed spins and no net moment, has a gap that is 0.07 eV wider.", "The electrons with a U may settle in several states, and this is the lowest that a search found in this cell."]}, "run_times": {"this_property": ["r²SCAN+U single point with electric field gradients (20 atoms, 144 k-points, spin-polarised): 41 s on 16 vCPUs (Intel Xeon)."]}}